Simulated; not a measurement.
{"formula": "Mg2Zn3SeS4", "space_group": "I-4m2", "property": "point defect", "of": {"defect": "Li on Zn's site", "site": ["Zn", "4e", 0, 0, 0.4066]}, "method": {"name": "HSE06 supercell at one k-point, with the atoms held where r²SCAN left them after a search in PBEsol, and corrected for its size", "program": "VASP 6.6.1, with our DFT code for the band gap and the permittivities, and pydefect 0.10.1 for the correction", "known_error": "Only two deep acceptors' levels were checked, which were 0.06 and 0.13 eV deeper than measured; it binds localised holes less deeply than our study in r²SCAN, by up to 2 eV in the widest gaps."}, "notes": ["This Li has no valence electron left to give once the defect's charge is −1, so at +1 the further holes are on the host's atoms. Only the nearest neighbours are listed, so longer bonds may be left out.", "The remaining notes are on the crystal's structure and ground state.", "The gap in r²SCAN is typically 20 to 30% too narrow, by our tests."], "caution": "Some of these results are doubtful; see the notes after them.", "structure": {"cell": {"a": 3.917, "c": 27.898}, "sites": [["Mg", "4e", 0, 0, 0.1925], ["Zn", "2a", 0, 0, 0], ["Zn", "4e", 0, 0, 0.4066], ["Se", "2c", 0, 0.5, 0.25], ["S", "4f", 0, 0.5, 0.0467], ["S", "4f", 0, 0.5, 0.6403]], "relaxed_in": "r²SCAN", "starting_structure": "a calculated one, made by putting other elements into a structure from the Materials Project or the Crystallography Open Database and relaxing it with the learned potential PET-OMat"}, "values": {"host_band_gap_eV": 3.53, "stable_charges": null, "transition_levels": [{"charges": "+1/-1", "above_valence_band_eV": null, "below_conduction_band_eV": null}]}, "ground_state": {"method": "r²SCAN", "program": "our DFT code", "energy_above_hull_meV_per_atom": 41, "magnetic_order": "none"}, "notes_on_the_results": {"notes": ["Charges from +1 to −1 were calculated, in a supercell of 90 atoms whose images lie 11.7 Å apart. There, at one mean-value k-point, away from Γ, VASP relaxed ten defect structures with PBEsol, and then, with r²SCAN, the best at each charge that the defect held. A relaxation stops, often at its first step in the second functional, once it is predicted to gain under 4 meV more in the first or 8 meV in the second, and that gain is counted. One that runs out of steps may have up to 50 meV left. The size correction (after Kumagai and Oba) uses a static permittivity of 7.5 to 7.9 by axis. Of two sites it is on the one that is lowest at a charge of −1, by 0.03 eV in PBEsol. Its other charges were started only there, and on another site its levels may differ.", "VASP then ran HSE06 on three of the defect's structures and on the perfect cell, with the atoms held. Those are the states that were stable in r²SCAN or might become so, and the hybrid hasn't tested any other charge. The valence-band top is the perfect cell's highest level, moved by r²SCAN's step from its k-point to the true top, and the gap of 3.5 eV is HSE06's by our DFT code.", "As the Fermi level rises through the gap, the defect's charge seems to go from +1 to −1. (+1/−1) isn't settled: at a charge of 0, the study in r²SCAN, with self-interaction taken out, traps its hole, and the hybrid binds it less than that study does, and by under 0.6 eV if at all, on a structure from that study. Whatever that state's energy, the charges +1 and −1 cross 0.41 eV above the valence-band top and 3.12 eV below the conduction-band bottom, so the acceptor level is at least that deep. The charge of +1 may not be stable at all, since the state at a charge of 0 may lie lower.", "Counting from the valence-band top, the study from r²SCAN's energies, in the same gap, has (+1/0) unsettled at 0.06 eV; (0/−1) at 0.59 eV. That study's energy at a charge of 0 isn't plain r²SCAN's, whose self-interaction tends to spread a carrier. The trapped hole's energy is taken from its orbital, as calculated in the same structure without that carrier.", "At a charge of −1, it has 4 S at 2.41 Å, where Zn had 4 S at 2.35 Å. At a charge of +1, it has 4 S at 2.30 to 2.43 Å, where Zn had 4 S at 2.35 Å, and lies 0.5 Å off the site, and 2 S atoms have moved 0.9 Å off their sites, and two S have formed a bond of 2.12 Å.", "With self-interaction taken out, the study in r²SCAN traps a hole 0.59 eV from the valence-band top, at a charge of 0. Methods can differ by half an eV or more on such a carrier, even on one structure.", "These further numbers aren't settled. A state at a charge of 0 isn't counted, since a carrier is bound less than in r²SCAN with its self-interaction taken out. If it is counted, then by HSE06's own states, at +1, 0 and −1, the metastable (0/−1) lies 0.22 eV above the valence-band top. The energy of so spread a hole depends on the cell. At its one k-point, the perfect crystal's highest filled level lies 0.04 eV below the valence-band top, and the hole gains up to 0.07 eV by exchange with itself.", "HSE06 often makes so wide a gap too narrow, by a few tenths of an eV or, in the widest, by over 2 eV, so levels may lie further from one edge or both than is given, and one just inside the true gap may be missed."]}, "run_times": {"this_property": ["Our DFT code, r²SCAN single point (10 atoms, 49 k-points): 7 s on 4 vCPUs (AMD EPYC).", "Our DFT code, HSE06 single point with band energies (10 atoms, 49 k-points, bands at 2 k-points): 62 s on 16 vCPUs (AMD EPYC).", "Our DFT code, r²SCAN single point with band energies (10 atoms, 144 k-points, bands at 4 k-points): 10 s on 4 vCPUs (AMD EPYC).", "Our DFT code, r²SCAN DFPT Γ-point phonons, permittivity and Born charges with their ground state (10 atoms, 81 k-points, further k-points of its own for the field's response): 51 s on 4 vCPUs (AMD EPYC 9R45).", "pydefect, finite-size charge corrections, 18 runs: 2 to 7 s each on 4 vCPUs, summing to 58 s.", "Its runs, timed or not, include those on the perfect crystal, and the semilocal search for the defect's structures."]}}